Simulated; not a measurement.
{"formula": "MoO(OH)", "space_group": "P2_1/m", "property": "one free layer's structure and bands, and the energy to peel it off the crystal", "method": {"name": "r²SCAN+U+rVV10 (U = 2.7 eV on Mo), with HSE06 for the gap that is marked so", "program": "dft", "known_error": "Layers with moments or a Hubbard U are all but untested against measurement, and in our tests of r²SCAN+rVV10 on others its exfoliation energies lay within the wide scatter of measurements for three crystals and 35% under the one measurement for a fourth, the gaps of 11 monolayers were on average a fifth narrower than tunnelling spectra give on a substrate (which itself narrows them), and the ionisation energies of three dichalcogenides were within 0.15 eV of the usual values on a substrate, so that with the narrow gaps their affinities came out 0.4 to 0.6 eV too large, while wide-gap BN's ionisation energy was 1.5 eV too small. Those tests were all without HSE06."}, "notes": ["The layers touch through hydrogen atoms and may be held by hydrogen bonds, which hold none of the crystals in our tests.", "X lies along the layer's a, and Y along its b.", "The layer's gap and levels depend on the Hubbard U, and on the program: in our tests on three such layers, two programs' gaps differed by 0.03 to 0.5 eV.", "The layer's values leave out spin–orbit coupling.", "The free layer keeps the order of spins that it has within the crystal, and no other was tried.", "The shortest contact between the crystal's layers is O–H.", "The layer was relaxed with about 14 Å of vacuum between its images, keeping its symmetry, and wasn't tested for distortions or unstable vibrations. Its cell is converged to about 0.3% by its stress, with any steps made between relaxations in fixed cells.", "The space group and the ground state are the bulk crystal's, as are the sizes of the errors in the later notes, though their warnings about the method hold for the layer too.", "The remaining notes are on the crystal's structure and ground state.", "r²SCAN+U+rVV10 can choose the wrong magnetic order, or give one to a crystal that really has none."], "caution": "Some of these results are doubtful; see the notes after them.", "values": {"exfoliation_energy_meV_per_Å2": 79.1, "exfoliation_energy_meV_per_atom": 181, "exfoliation_energy_without_relaxing_the_layer_meV_per_Å2": 102.0, "layer_band_gap_eV": 3.08, "layer_gap_is_direct": false, "layer_least_direct_gap_eV": 3.42, "layer_valence_top_at": "X", "layer_conduction_bottom_at": "Γ", "layer_band_gap_hse06_eV": 2.97, "layer_ionisation_energy_eV": 4.23, "layer_electron_affinity_eV": 1.15, "layer_magnetic_order": "antiferromagnetic", "layer_thickness_between_outermost_nuclei_Å": 4.01, "layer_strain_when_freed_percent": 0.2, "layer_spacing_in_the_crystal_Å": 4.54, "shortest_contact_between_layers_Å": 1.45}, "structure": {"free_layer": {"layer_group_in_its_standard_setting": "p2_1/m11", "cell": {"a": 3.31, "b": 5.564, "gamma": 90.0}, "columns": ["element", "x", "y", "height_Å", "moment_within_its_sphere_μB"], "atoms": [["Mo", 0.75, 0.2318, -0.046, -1.68], ["Mo", 0.25, 0.7681, 0.046, 1.68], ["O", 0.75, 0.5886, -1.048, 0.01], ["O", 0.25, 0.088, -1.016, -0.03], ["O", 0.75, 0.912, 1.016, 0.03], ["O", 0.25, 0.4114, 1.048, -0.01], ["H", 0.75, 0.5972, -2.007, 0.0], ["H", 0.25, 0.4028, 2.007, 0.0]], "relaxed_in": "r²SCAN+U+rVV10 (U = 2.7 eV on Mo)"}, "bulk_crystal": {"cell": {"a": 4.877, "b": 3.303, "c": 5.554, "beta": 111.36}, "sites": [["Mo", "2e", 0.003, 0.25, 0.2433], ["O", "2e", 0.2274, 0.25, 0.661], ["O", "2e", 0.7752, 0.25, 0.8392], ["H", "2e", 0.4568, 0.25, 0.7361]], "relaxed_in": "r²SCAN+U+rVV10 (U = 2.7 eV on Mo)", "starting_structure": "a calculated one from the Alexandria database"}}, "ground_state": {"method": "r²SCAN+U+rVV10", "program": "dft", "energy_above_hull_meV_per_atom": 0, "magnetic_order": "antiferromagnetic"}, "notes_on_the_results": {"notes": ["Where the edges lie is less sure than the gap, since other valleys may come close.", "In HSE06, by the DFT code, at the same positions and without spin–orbit coupling, the layer's gap is 2.97 eV. The crystal's gap in HSE06 is 2.89 eV.", "The lowest empty level lies so near the vacuum's that it may be a diffuse state, which spreads out from the layer's faces. Its depth, and so the gap and the affinity, can depend much on the functional.", "The remaining notes are on the crystal's structure and ground state.", "A U works against bonds between atoms of Mo or W, and favours moments in their place. In this crystal, atoms of Mo or W have moments, and their polyhedra share edges or faces. Not all such neighbours really bond. But if these do, their moments, their couplings and the gap may be false, and a form with shorter bonds may be more stable. An oxide may also seem much more stable than it is: of 36 with such moments, the U lowered the energy above the hull in 28, and by over 100 meV per atom in 11.", "The gap in r²SCAN+U+rVV10 may be too narrow, but a U on Mo or W can also open a gap in a crystal that is really a metal."]}, "run_times": {"this_property": ["r²SCAN+U+rVV10 single point, 8 runs (16 atoms, 84 k-points, spin-polarised): 6 to 18 s each on 16 vCPUs, summing to 73 s.", "r²SCAN+U+rVV10 single point, 2 runs (8 atoms, 28 k-points, spin-polarised, cell with vacuum): 14 to 47 s each on 4 vCPUs.", "r²SCAN+U+rVV10 relaxation in a fixed cell, 6 runs (spin-polarised): from 10 s (8 atoms, 28 k-points, cell with vacuum, 4 steps) to 17 s (16 atoms, 84 k-points, 8 steps) on 16 vCPUs, summing to 81 s.", "r²SCAN+U+rVV10 single point with band energies, 2 runs (8 atoms, 28 k-points, spin-polarised, cell with vacuum): 11 s (bands at 31 k-points) and 14 s (bands at 83 k-points) on 16 vCPUs (AMD EPYC).", "HSE06 single point with band energies, 2 runs (spin-polarised): 16 s (8 atoms, 18 k-points, bands at 3 k-points, cell with vacuum) and 19 s (16 atoms, 32 k-points, bands at 6 k-points) on 16 vCPUs (AMD EPYC).", "PBEsol+U single point, 2 runs (spin-polarised): 5 s (8 atoms, 15 k-points, cell with vacuum) and 5 s (16 atoms, 18 k-points) on 4 vCPUs (AMD EPYC).", "HSE06 single point, 2 runs (spin-polarised): 12 s (8 atoms, 18 k-points, cell with vacuum) and 15 s (16 atoms, 32 k-points) on 16 vCPUs (AMD EPYC).", "Together these used 69 vCPU-minutes."]}}